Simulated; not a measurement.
{"formula": "La8Si5ON14", "space_group": "P-1", "property": "effective masses", "method": {"name": "r²SCAN without spin–orbit coupling or phonons, as the bare bands' conductivity masses, averaged over each edge's carriers at 300 K", "program": "The DFT code and BoltzTraP2 26.3.1"}, "notes": ["A carrier's mass is the harmonic mean over directions.", "The distance to the next band is the least at one k-point, among the states within 0.1 eV of the edge.", "Values are capped at 50 mₑ. A heavier mass is only rough, and the interpolation's noise can make it far too light.", "Coordinates of k are in the reciprocal axes of the conventional cell.", "The remaining notes are on the crystal's structure and ground state.", "The gap in r²SCAN is typically 20 to 30% too narrow, by our tests."], "caution": "Some of these results are doubtful; see the notes after them.", "structure": {"cell": {"a": 5.748, "b": 11.394, "c": 13.475, "alpha": 67.71, "beta": 90, "gamma": 89.14}, "sites": [["La", "2i", 0.1822, 0.3947, 0.4152], ["La", "2i", 0.2384, 0.0819, 0.1562], ["La", "2i", 0.2439, 0.5016, 0.0962], ["La", "2i", 0.2539, 0.8863, 0.5151], ["La", "2i", 0.2596, 0.7118, 0.7993], ["La", "2i", 0.2614, 0.082, 0.6712], ["La", "2i", 0.2961, 0.8147, 0.0403], ["La", "2i", 0.302, 0.4012, 0.7219], ["Si", "2i", 0.168, 0.0937, 0.8932], ["Si", "2i", 0.1921, 0.7213, 0.2941], ["Si", "2i", 0.2329, 0.1642, 0.3489], ["Si", "2i", 0.2342, 0.3352, 0.967], ["Si", "2i", 0.3104, 0.6275, 0.4796], ["O", "2i", 0.2358, 0.3192, 0.2679], ["N", "1a", 0, 0, 0], ["N", "1h", 0.5, 0.5, 0.5], ["N", "2i", 0.0046, 0.0938, 0.312], ["N", "2i", 0.0132, 0.6992, 0.9551], ["N", "2i", 0.0346, 0.852, 0.2124], ["N", "2i", 0.0439, 0.622, 0.4104], ["N", "2i", 0.1926, 0.1538, 0.4787], ["N", "2i", 0.2186, 0.4828, 0.8645], ["N", "2i", 0.2599, 0.6454, 0.5983], ["N", "2i", 0.2794, 0.2181, 0.9162], ["N", "2i", 0.2865, 0.623, 0.2293], ["N", "2i", 0.3845, 0.0026, 0.8695], ["N", "2i", 0.412, 0.7583, 0.3701], ["N", "2i", 0.4765, 0.3239, 0.0471], ["N", "2i", 0.4879, 0.0904, 0.3371]], "relaxed_in": "r²SCAN", "starting_structure": "a calculated one from the Materials Project"}, "values": {"electron_mass_mₑ": 6.5, "electron_masses_by_direction_mₑ": {"at 18° from a": 3.2, "at 20° from b": 9.1, "at 8° from the normal to the ab plane": 28}, "electron_density_of_states_mass_mₑ": 7.3, "effective_density_of_conduction_states_at_300_K_per_cm3": 5e+20, "conduction_bottom_at": "near k = (−0.09, 0.17, 0.33)", "distance_to_the_next_conduction_band_eV": 0.06, "hole_mass_mₑ": 1.5, "hole_masses_by_direction_mₑ": {"at 3° from the normal to the bc plane": 0.57, "at 3° from b": 3.4, "normal to the ab plane": "over 50"}, "hole_density_of_states_mass_mₑ": 2.4, "effective_density_of_valence_states_at_300_K_per_cm3": 9.3e+19, "valence_top_at": "Γ", "distance_to_the_next_valence_band_eV": 0.01}, "ground_state": {"method": "r²SCAN", "program": "dft", "energy_above_hull_meV_per_atom": 0, "magnetic_order": "none"}, "notes_on_the_results": {"notes": ["The conduction band comes within 0.02 eV of its bottom at Γ too.", "Holes, whose edge lies at Γ: 0.57 mₑ at 3° from the normal to the bc plane, 3.38 at 3° from b and over 88 normal to the ab plane, with a harmonic mean of 1.46. Their density-of-states mass, with all bands and valleys, is 2.39 mₑ. At the edge's own wavevector, the next band lies 0.19 eV lower. Among the states within 0.1 eV of the edge, that vertical distance falls to about 0.01 eV."], "on_the_method": {"known_error": "We have no test on bands as narrow as its electrons', whose masses depend strongly on the functional, and whose real carriers often hop as small polarons, while in our tests the holes' masses of nine semiconductors were 13% off HSE06's."}}, "run_times": {"this_property": ["r²SCAN single point with band energies, 6 runs (56 atoms, 12 k-points): from 13 s (bands at 1 k-point) to 5.0 min (bands at 320 k-points) on 16 vCPUs (AMD EPYC), summing to 17 min.", "BoltzTraP2, band interpolation and Boltzmann transport (56 atoms, 13 bands, 555 irreducible k-points): 8 s on 4 vCPUs (AMD EPYC).", "Together these used 4.5 vCPU-hours."]}}